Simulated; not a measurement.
{"formula": "AcPuO5H", "space_group": "C2/c", "property": "refractive index and optical absorption", "method": {"name": "r²SCAN by independent particles, moved to HSE06's gap, without excitons, local fields, phonons or spin–orbit coupling", "program": "dft", "known_error": "We have no test on magnets, and in our tests on 54 other crystals with direct gaps over 1.2 eV, it missed the refractive index measured below the gap by 3% on average."}, "notes": ["Spin–orbit coupling, which is left out, splits a partly filled f shell, and may change the gap and this spectrum markedly.", "The onsets share the error of HSE06's gap. We have no test on such magnets, and in our tests on four magnetic dioxides of actinides HSE06 missed the measured gap by 0.3 eV on average.", "The remaining notes are on the crystal's structure and ground state.", "A partly filled 5f shell has several states in r²SCAN, and a calculation can end in one that is up to 0.1 eV per atom above the lowest, with another gap and another ranking of the magnetic orders.", "r²SCAN puts the filled 5f levels of plutonium too high and the empty ones too low, so the real gap may be much wider than r²SCAN's, as it was by 1.5 to 2 eV in our tests of three dioxides.", "With spin–orbit coupling a gap in r²SCAN is usually too narrow, so it needn't be nearer the real one than the gap without.", "r²SCAN can choose the wrong magnetic order, or give one to a crystal that really has none."], "caution": "Some of these results are doubtful; see the notes after them.", "structure": {"cell": {"a": 6.516, "b": 9.391, "c": 7.56, "beta": 98.55}, "sites": [["Ac", "4e", 0, 0.3728, 0.25], ["Pu", "4a", 0, 0, 0], ["O", "4e", 0, 0.1132, 0.25], ["O", "8f", 0.112, 0.1836, 0.6366], ["O", "8f", 0.209, 0.4534, 0.993], ["H", "4e", 0, 0.8015, 0.25]], "relaxed_in": "r²SCAN", "starting_structure": "a calculated one from the Alexandria database"}, "values": {"refractive_index_at_long_wavelengths": 2.08, "electronic_permittivity": 4.31, "refractive_index_at_589_nm": 2.16, "refractive_index_at_589_nm_by_polarisation": {"along b": 2.06, "at 49° from c": 2.19, "at 40° from a": 2.24}, "birefringence_at_long_wavelengths": 0.152, "birefringence_at_589_nm": 0.179, "abbe_number": null, "onset_of_direct_absorption_at_1_per_μm_eV": 2.76, "onset_above_band_gap_eV": 0.14, "onset_of_direct_absorption_at_10_per_μm_eV": 2.89, "direct_absorption_at_589_nm_per_μm": 0, "efficiency_of_an_ideal_solar_cell_0.5_μm_thick_by_direct_absorption_percent": 6.9}, "ground_state": {"method": "r²SCAN", "program": "dft", "energy_above_hull_meV_per_atom": 69, "magnetic_order": "antiferromagnetic", "kind_of_order_is_decided_in_this_method": false}, "notes_on_the_results": {"notes": ["Every transition is moved up by 1.68 eV, which makes the least direct gap 2.62 eV, as in HSE06. That is also its band gap.", "The transition across r²SCAN's least direct gap is forbidden or nearly so: its Kane energy 2|p|²/m is under 0.01 eV. No transition at that point up to 3.0 eV higher has a mean Kane energy of 1 eV.", "Some polarisation reaches 1 per μm at 2.64 eV, but from 3.15 to 3.48 eV none does, and only at 3.79 eV do they all. The first polarisation lies at 39° from b and the last at 5° from a, 65° apart. In between, the strongest absorption falls back to 0.06 per μm, at 3.19 eV.", "Up to 10 eV, the mean ε₂, smoothed by 0.1 eV, has peaks of 1.2 at 2.9 eV, 1.9 at 4.8 eV and 4.5 at 6.9 eV.", "The mean index rises by 0.1051 from 656 to 486 nm, for an Abbe number of 11.1, which doesn't count, since the crystal absorbs at or near those wavelengths.", "Sunlight (AM1.5G) offers 4.8 mA/cm² above the band gap of 2.62 eV, of which a film 500 nm thick on a mirror, with no reflection at its front, absorbs 3.2. With only the radiative loss of a perfect absorber with that gap, a film's efficiency would be 6.9%. That is as uncertain as the absorption near the edge.", "The shift exceeds the gap that it corrects, so the strength of the absorption near the edge is uncertain. Where that absorption is strong, the index is uncertain too, even at long wavelengths. In a magnet one shift for all transitions is crude, and those within an ion's own shell, which colour many such crystals, are missing. With Pu, spin–orbit coupling could lower the edge by anything from almost nothing to about 1.2 eV, and no value from this spectrum is corrected for that. If p, d or f levels of Pu form a band edge, spin–orbit coupling mixes them, which can brighten a weak or forbidden transition, though not one that parity forbids, and can shrink the spread between polarisations. r²SCAN misplaces the f levels of Pu, so the transitions from or to them are unreliable.", "A weaker band lies below the main absorption, and the onset at 1 per μm may be either's.", "The remaining notes are on the crystal's structure and ground state.", "The ground state's moments on plutonium are the spins alone, without the orbital moments that spin–orbit coupling brings. The real moments on plutonium, and their order, may be quite different, or they may vanish.", "The magnetic order is undecided, since the lowest states are too close to rank with confidence.", "The ground state's band edges weren't searched for again with spin–orbit coupling, so its gap with that may be too wide."]}, "run_times": {"this_property": ["HSE06 single point with band energies, 2 runs (32 atoms, 12 k-points, bands at 1 k-point, spin-polarised): 9.4 to 9.9 min each on 32 vCPUs (Intel Xeon).", "PBEsol+U single point, 2 runs (32 atoms, 6 k-points, spin-polarised): 32 to 54 s each on 4 vCPUs (Intel Xeon).", "PBEsol+U search for the lowest filling of the orbitals (32 atoms, 6 k-points, spin-polarised, light settings): 4.4 min on 4 vCPUs (Intel Xeon).", "r²SCAN single point with independent-particle optics, 2 runs (32 atoms, 96 k-points, spin-polarised): 72 s (1 k-point for the optics, 138 empty bands) and 40 min (193 empty bands, k·p interpolation between the k-points) on 16 vCPUs (AMD EPYC).", "Together these used 22 vCPU-hours."]}}